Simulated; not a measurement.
{"step": "Ru(C2H5)* → Ru(C2H4)* + H*", "face": "Ru(0001)", "about": "Part of a network of reactions for the thermal atomic layer deposition of Ru on itself. The slab was cut from the crystal at rev-vdW-DF2's lattice (a = 2.711, c = 4.276 Å), and is 6.4 Å thick, with its lowest 50% of atoms held. In rev-vdW-DF2's tests of this slab with Cl, CO and an adatom, a finer k-mesh than the energies' moved an energy of adsorption by up to 0.01 eV (0.5%), a wider cell (where the site was the same) by 0.01 eV (0.6%), and more held layers by 0.07 eV (3.3%), where the percentages are of those energies' mean size.", "method": "Plane-wave PAW DFT in our DFT code. rev-vdW-DF2 made the structures and vibrations, from starts that learned potentials proposed, and r²SCAN+rVV10, optB88-vdW and RPBE are single points on those structures. optB88-vdW is close kin to rev-vdW-DF2, so their agreement shows little, and RPBE has no dispersion, so it binds large fragments too weakly. A star marks what is adsorbed. Each fragment is alone in its cell on a clean face, where a film that grows is crowded and rough. Energies are electronic, with no zero-point energy unless they say so. The slab is Ru64, with its lowest 32 atoms held, in a cell of 1.02 nm² by 25 Å, with a dipole correction. Its k-mesh is 2×2 shifted for structures and 3×3 shifted for energies, which are extrapolated from a Gaussian smearing of 0.2 eV. Each energy had a search for lower electronic states. rev-vdW-DF2's also tested for a magnet, and the other methods have spin only where it found one. Wavenumbers are with the slab held still, so by the reduced mass the stretch of a bond to one of its atoms is too low, by up to about half where that atom is much the lighter. Reactants and products are each at their lowest found, and apart, from runs that aren't among those timed here. Atoms count as bonded within 1.22 times the sum of their covalent radii plus 0.1 Å, and hollows of different stacking aren't told apart.", "search": "The learned potential PET-MAD began 18 scans and 40 guesses with the bonds half made, and refined the lowest, which it also tried at 24 other places. Another learned potential climbed from 32 copies of the lowest tops. DFT tried 3 of the lowest paths, and a lower one may exist. Moves between sites and conformers are taken to be faster than the step. One calculator jumped between all these structures, which is the likely cause of any warning on its trajectory's energy.", "known_errors": ["Against 15 barriers of small molecules on Ru, Rh, Ir and NiAl, derived from measurements (three are those of functionals that match molecular beams, one of them RPBE), the mean absolute error was 0.41 eV (46% of the mean size) in rev-vdW-DF2, 0.50 (55%) in r²SCAN+rVV10, 0.35 (39%) in optB88-vdW and 0.16 (18%) in RPBE. On average rev-vdW-DF2 put the 7 from the gas 0.56 eV (77%) too low, the 5 splittings on the surface 0.29 eV (31%) too low and the 3 recombinations 0.28 eV (22%) too high. In rev-vdW-DF2, 29 differences between them of over 0.2 eV (0.87 on average) were 58% off, and 86% had the right sign. So rev-vdW-DF2 missed our pass mark (0.2 eV and 25%, with differences under 50% off and 85% right in sign). RPBE met it. Trends between faces are barely tested. No measured case had a halogen, a precursor or a large ligand, or was on Mo or a silicide.", "In all 26 whole reactions that were checked against tabulated enthalpies (of metal halides, carbonyls and RuO₄), all four methods put the way from the gaseous precursor to the film too far uphill, by a mean 1.6 to 1.9 eV a molecule (47% to 57% of the mean size). Their spread doesn't show this error, and how it's shared among the steps is unknown.", "A random 162 steps were searched again on PET-MAD alone, about three times as hard and from another seed. In rev-vdW-DF2 its top was over 0.1 eV lower (about 14% of a typical barrier) in 24, and that much higher in 11. Only 10 of the lower ones were converged saddles that lead to the products, and those were at most 0.5 eV lower.", "As a test of the program alone, VASP made r²SCAN+rVV10 single points on the same structures for 1099 steps of smaller fragments without spin. Its barriers differed from our DFT code's by a mean 0.004 eV (0.6% of their mean size), and by at most 0.03."], "outcome": "The top is a saddle that was converged on DFT's forces, with a negative curvature along its mode. DFT relaxations from its two sides gave the structures before and after it. Those could stop at 0.05 eV/Å, so either may be a shelf and no true minimum.", "top_above_the_reactants_eV": {"rev-vdW-DF2": 0.15, "r²SCAN+rVV10": 0.15, "optB88-vdW": 0.18, "RPBE": 0.19, "range": "0.04 eV, 24% of their mean size (0.03 eV without RPBE)"}, "reaction_energy_eV": {"rev-vdW-DF2": -0.35, "r²SCAN+rVV10": -0.48, "optB88-vdW": -0.19, "RPBE": 0.18, "range": "0.66 eV, 220% of their mean size (0.29 eV without RPBE)", "signs": "differ, but only by RPBE's"}, "rates": {"about": "By transition-state theory, at kT/h over the highest in free energy of the top and the two sides, with no tunnelling, diffusion or count of equivalent paths. Where two fragments meet, a constant is per site, and is to be multiplied by both coverages. The adsorbate's atoms vibrate harmonically on a rigid slab, with imaginary modes and those under 50 cm⁻¹ raised to that, which understates the entropy of what is loosely bound.", "°C": [200, 300, 400], "forward": {"rev-vdW-DF2_zero_point_change_to_the_top_eV": -0.08, "rev-vdW-DF2_prefactor_over_the_top_at_300_°C_per_s": "4.3e+12", "log10_rate_constant_per_s": {"rev-vdW-DF2": [11.9, 12.1, 12.2], "r²SCAN+rVV10": [11.9, 12.1, 12.2], "optB88-vdW": [11.5, 11.8, 11.9], "RPBE": [11.4, 11.6, 11.7], "range": [0.5, 0.5, 0.5], "range_without_RPBE": [0.4, 0.3, 0.3]}}, "backward": {"rev-vdW-DF2_zero_point_change_to_the_top_eV": 0.08, "rev-vdW-DF2_prefactor_over_the_top_at_300_°C_per_s": "9.5e+13", "log10_rate_constant_per_s": {"rev-vdW-DF2": [7.7, 8.9, 9.7], "r²SCAN+rVV10": [6.4, 7.8, 8.8], "optB88-vdW": [9.1, 10.0, 10.7], "RPBE": [12.9, 13.1, 13.1], "range": [6.5, 5.3, 4.3], "range_without_RPBE": [2.7, 2.2, 1.9]}}}, "in_rev-vdW-DF2": {"apart": {"Ru(C2H5)*": "Ru to 3 Ru", "Ru(C2H4)*": "Ru to 3 Ru; C to 3 Ru", "H*": "H to 3 Ru"}, "along_the_path": {"before": {"eV_against_the_top_on_the_structures_mesh": -0.14, "parting_C5–H7_Å": 1.18, "bonded": "Ru to 3 Ru"}, "top": {"eV_against_the_top_on_the_structures_mesh": 0.0, "parting_C5–H7_Å": 1.53, "bonded": "Ru to 3 Ru"}, "after": {"eV_against_the_top_on_the_structures_mesh": -0.34, "parting_C5–H7_Å": 2.49, "bonded": "Ru to 3 Ru; H to 1 Ru"}}, "at_the_top": {"bonds_to_the_slab_Å": {"Ru1–Ru(s)": [2.38, 2.38, 2.62]}, "own_bonds_Å": {"Ru1–C2": 2.13, "C2–H3": 1.09, "C2–H4": 1.09, "Ru1–C5": 2.25, "C2–C5": 1.43, "C5–H6": 1.09, "Ru1–H7": 1.67, "C5–H8": 1.09}, "bader_charge_e": 0.07, "bader_charges_e": {"Ru1": 0.19, "C2": -0.17, "H3": 0.04, "H4": 0.04, "C5": -0.1, "H6": 0.05, "H7": -0.04, "H8": 0.05}, "work_function_eV": {"clean": 5.3, "with_it": 4.53}, "d_band_centre_of_the_bonded_atoms_when_clean_eV": -1.46, "largest_move_of_a_slab_atom_Å": 0.14, "wavenumbers_cm-1": "800i 37 64 109 126 152 176 396 451 514 655 793 875 1003 1073 1155 1202 1402 1445 1827 3013 3021 3083 3105", "structure_Å": "Ru1 0.00 0.00 1.81; C2 0.35 0.16 3.91; H3 0.34 1.22 4.19; H4 1.26 -0.38 4.16; C5 -0.89 -0.55 3.81; H6 -0.90 -1.62 4.04; H7 -1.36 -0.80 2.37; H8 -1.82 -0.03 4.07; Ru(s) -1.67 -0.97 0.04; Ru(s) -0.22 1.58 0.04; Ru(s) 1.25 -0.98 0.04"}}, "run_times": ["a search for a fragment's poses with the learned potential PET-MAD (72 atoms): 236 s on 16 vCPUs (AMD EPYC).", "a search for a step's saddles with the learned potential PET-MAD (72 atoms): 841 s on 16 vCPUs (AMD EPYC).", "rev-vdW-DF2 search for a saddle and its ends in our DFT code, with the learned potential PET-MAD choosing the steps (72 atoms): 730 s on 16 vCPUs (AMD EPYC).", "rev-vdW-DF2 relaxation of a slab in our DFT code (64 atoms): 29 s on 16 vCPUs (AMD EPYC).", "rev-vdW-DF2 single point on a slab in our DFT code, with a search for lower electronic states, 3 runs (64 to 72 atoms): 18 to 319 s each on 16 vCPUs (AMD EPYC).", "r²SCAN+rVV10 single point on a slab in our DFT code, with a search for lower electronic states, 2 runs (64 to 72 atoms): 115 to 137 s each on 16 vCPUs (AMD EPYC).", "optB88-vdW single point on a slab in our DFT code, with a search for lower electronic states, 2 runs (64 to 72 atoms): 35 to 49 s each on 16 vCPUs (AMD EPYC).", "RPBE single point on a slab in our DFT code, with a search for lower electronic states, 2 runs (64 to 72 atoms): 31 to 37 s each on 16 vCPUs (AMD EPYC).", "searches for saddles and their ends with a learned potential, and not DFT (72 atoms): 28 s on one shared H100.", "rev-vdW-DF2 force constants of an adsorbate by finite differences in our DFT code, 2 runs (72 atoms): 326 to 331 s each on 16 vCPUs (AMD EPYC)."]}